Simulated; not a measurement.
{"formula": "Ba3Cu2Zn2P4", "space_group": "P-3m1", "property": "relaxed structure and formation energy", "method": {"name": "r²SCAN", "program": "dft", "known_error": "On compounds other than oxides and halides in our tests, it missed measured formation enthalpies by 0.06 eV per atom and volumes by 1.6% on average. Its competing phases and elements may have used any of our builds. Put on one zero, their energies agreed within 0.13 meV per atom in nine of ten, but about one magnetic run in fifty ended in another state."}, "notes": ["A learned potential took the relaxation's first steps, and DFT finished it. No distortion of lower symmetry was looked for, except any that an order of spins or orbitals brings, so the crystal may be unstable against one.", "The hull is built from a list of measured and predicted phases of these elements, in the same method. Most of those were relaxed by a learned potential and then loosely by DFT, which in a few left the potential's cell as it was.", "In our tests the cohesive energies of 22 transition metals missed by 0.4 eV per atom on average, and a compound carries its elements' errors in proportion.", "A label such as Ba1 counts that element's sites, in the structure's order.", "The formation energy is relative to bcc Ba, fcc Cu, hcp Zn and black P (measured enthalpies usually start from red P or else from white P, which lies higher).", "Our list of phases has no other structure of this formula, so none was compared."], "caution": "Some of these results are doubtful; see the notes after them.", "structure": {"cell": {"a": 4.171, "c": 16.635}, "sites": [["Ba", "1a", 0, 0, 0], ["Ba", "2c", 0, 0, 0.2772], ["Cu", "2d", "1/3", "2/3", 0.1389], ["Zn", "2d", "1/3", "2/3", 0.5554], ["P", "2d", "1/3", "2/3", 0.4054], ["P", "2d", "1/3", "2/3", 0.8615]], "relaxed_in": "r²SCAN", "before_relaxation": {"source": "a calculated one from the Open Quantum Materials Database", "space_group": "P-3m1", "cell": {"a": 4.199, "c": 16.588}, "sites": [["Ba", "1a", 0, 0, 0], ["Ba", "2c", 0, 0, 0.2763], ["Cu", "2d", "1/3", "2/3", 0.1382], ["Zn", "2d", "1/3", "2/3", 0.5565], ["P", "2d", "1/3", "2/3", 0.4041], ["P", "2d", "1/3", "2/3", 0.8622]]}}, "values": {"formation_energy_eV_per_atom": -0.847, "energy_above_hull_meV_per_atom": 20, "cohesive_energy_eV_per_atom": 3.61, "band_gap_eV": 0.0, "states_at_fermi_level_per_eV_per_atom": 0.06, "unenhanced_sommerfeld_coefficient_mJ_per_K2_per_mol_of_atoms": 0.15, "density_g_per_cm3": 5.26, "volume_Å3_per_atom": 22.78, "magnetic_order": "none", "dimensions_of_bonding": 3, "is_polar": false, "nearest_neighbours_Å": {"Cu–P": 2.41, "Zn–P": 2.49, "Ba–P": 3.22}, "neighbours": {"Ba1": "6 P at 3.33 Å and 6 Cu at 3.34 Å [BaP₆ octahedron, angles 77 to 103°]", "Ba2": "6 P (3 at 3.22 and 3 at 3.33 Å) and 3 Cu at 3.33 Å [BaP₆ octahedron, angles 77 to 101°]", "Cu": "3 P at 2.41 Å [CuP₃ trigonal plane]", "Zn": "4 P (3 at 2.49 and 1 at 2.50 Å) and 3 Zn at 3.03 Å [ZnP₄ tetrahedron, angles 105 to 113°]", "P1": "4 Zn (3 at 2.49 and 1 at 2.50 Å) and 3 Ba at 3.22 Å", "P2": "3 Cu at 2.41 Å and 6 Ba at 3.33 Å"}, "shortest_distances_of_other_pairs_Å": {"Ba–Zn": 3.68}, "lowest_mixture_of_other_formulas": [{"formula": "BaCuP", "space_group": "P6_3/mmc", "share_of_atoms": 0.545, "formation_energy_eV_per_atom": -0.886, "structure_is_from": "the Materials Project"}, {"formula": "BaZn2P2", "space_group": "Pnma", "share_of_atoms": 0.455, "formation_energy_eV_per_atom": -0.845, "structure_is_by_analogy": true}], "energy_above_that_mixture_meV_per_atom": 20}, "notes_on_the_results": {"notes": ["The states at the Fermi level are averaged over about 0.1 eV. Its bands overlap so little that this average may be what gives it most of them, so they and the Sommerfeld coefficient are only rough.", "Through its 6 P, Ba1 shares faces with 2 Ba, edges with 6 Ba and 6 Cu, and corners with 12 Ba (Ba–P–Ba 138°) and 6 Cu. Through its 6 P, Ba2 shares a face with 1 Ba, edges with 6 Ba, 3 Cu and 3 Zn, and corners with 6 Ba (Ba–P–Ba 138°), 3 Cu and 6 Zn. Through its 3 P, Cu shares edges with 6 Ba, and corners with 6 Ba and 6 Cu (Cu–P–Cu 120°). Through its 4 P, Zn shares edges with 3 Ba and 3 Zn, and corners with 6 Ba and 6 Zn (Zn–P–Zn 113°).", "No lower state came from starting with parallel spins.", "It has no gap, as the valence and conduction bands overlap, by at least 0.11 eV.", "Its bands, in r²SCAN, touch or overlap only slightly, and that functional can close a real gap."]}, "run_times": {"relaxation_and_ground_state": ["The learned potential PET-MAD, first guess at the structure, which DFT may not use (11 atoms): 12 s on 4 vCPUs (AMD EPYC).", "r²SCAN single point, 5 runs (11 atoms): from 7 s (36 k-points, spin-polarised) to 16 s (225 k-points, spin-polarised, light settings) on 4 vCPUs (AMD EPYC), summing to 54 s.", "r²SCAN relaxation (11 atoms, 225 k-points, 5 steps): 9 s on 16 vCPUs (AMD EPYC).", "r²SCAN single point with band energies, 2 runs (11 atoms, 225 k-points): 11 s (bands at 115 k-points) and 24 s (bands at 378 k-points) on 16 vCPUs (AMD EPYC).", "r²SCAN single point with band energies, 2 runs (11 atoms, 225 k-points): 11 s (bands at 12 k-points) and 16 s (bands at 31 k-points) on 4 vCPUs (AMD EPYC).", "Together these used 18 vCPU-minutes."]}}